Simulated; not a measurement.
{"formula": "Ni31Si12", "space_group": "P321", "property": "the elastic constants, and the bulk, shear and Young's moduli", "method": {"name": "small strains, starting from the crystal as relaxed in vdW-DF2", "program": "VASP 6.6.1", "run_in": "vdW-DF2", "as_run": ["VASP strained the relaxed crystal, in vdW-DF2."], "in_general": "The cell is strained slightly along each independent direction, its atoms are relaxed, and the elastic constants are read from the stresses, in the ground state's own method and magnetic order. The moduli are Hill's means for a dense polycrystal at 0 K. They say how a perfect crystal gives at first, and nothing of when it yields or breaks. Our DFT code, VASP or ABINIT gives the forces and stresses, and our own scripts fit the constants to them. Outside our DFT code they also relax the atoms, and they correct VASP's stress for its cutoff."}, "notes": ["VASP strained the relaxed crystal, in vdW-DF2."], "values": {"bulk_modulus_in_GPa": null, "shear_modulus_in_GPa": null, "Young's_modulus_in_GPa": null}, "structure": {"cell": {"a": 6.823, "c": 12.646}, "sites": [["Ni", "1a", 0, 0, 0], ["Ni", "2c", 0, 0, 0.4042], ["Ni", "2d", "1/3", "2/3", 0.0683], ["Ni", "2d", "1/3", "2/3", 0.5754], ["Ni", "6g", 0.0357, 0.3558, 0.1946], ["Ni", "6g", 0.0381, 0.7022, 0.6984], ["Ni", "6g", 0.07, 0.6921, 0.905], ["Ni", "6g", 0.088, 0.4196, 0.4061], ["Si", "2c", 0, 0, 0.2123], ["Si", "2d", "1/3", "2/3", 0.2724], ["Si", "2d", "1/3", "2/3", 0.7741], ["Si", "3e", 0.3522, 0, 0], ["Si", "3f", 0.6797, 0, 0.5]], "relaxed_in": "vdW-DF2", "starting_structure": "a measured one from the Crystallography Open Database"}, "notes_on_the_results": {"notes": ["Stiffness: no result. A strained cell's calculation didn't finish."]}, "run_times": {"this_calculation": ["The learned potential PET-OMat, finite-difference Hessian to precondition DFT's relaxation, 4 runs (43 atoms): 34 to 38 s each on 4 vCPUs (AMD EPYC), summing to 2.4 min.", "VASP, vdW-DF2 relaxation in a fixed cell for the elastic constants, 3 runs (43 atoms, 405 k-points): from 6.9 h (5 steps) to 14 h (8 steps) on 32 vCPUs (AMD EPYC), summing to 32 h.", "VASP, vdW-DF2 relaxation in a fixed cell for the elastic constants, unfinished (43 atoms, 405 k-points): 16 h on 32 vCPUs (AMD EPYC).", "Together these used 1517 vCPU-hours."]}}